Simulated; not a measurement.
{"title": "Selective deposition: Ru(tmm)(CO)₃ [tricarbonyl(trimethylenemethane)ruthenium] on a layer of the inhibitor PhPO₃H₂ [phenylphosphonic acid] on bare Ru(0001)", "layer": {"each_molecule_binds_by": "PhPO₃H₂ → PC₆H₆O₃* + ½ H₂", "molecules_in_the_full_cell": 3, "molecules_per_nm2": 1.9, "note": "The layer is taken as given here, whether or not it would form and last at a process's temperature."}, "notation": "A star marks what is bound to the surface, and an inhibitor's group is written as its formula in square brackets.", "series": [{"series": "Selective deposition: Ru(tmm)(CO)₃ [tricarbonyl(trimethylenemethane)ruthenium] on a layer of PhPO₃H₂ [phenylphosphonic acid] on each surface", "what_changes": "the surface"}, {"series": "Selective deposition: each precursor on a layer of PhPO₃H₂ [phenylphosphonic acid] on bare Ru(0001)", "what_changes": "the precursor"}, {"series": "Selective deposition: Ru(tmm)(CO)₃ [tricarbonyl(trimethylenemethane)ruthenium] on a layer of each inhibitor on bare Ru(0001)", "what_changes": "the inhibitor"}], "method": {"slab": "The slab was cut from the bulk crystal, with 4 atomic layers. The lowest 2 are held at the bulk's places. Its pattern was then repeated in a wider cell. Learned potentials proposed the layer's packing. For this record DFT relaxed all but the 50 held atoms of the slab's 148 (Ru₁₀₀P₃C₁₈H₁₈O₉), in a periodic cell of 13.49 by 13.49 Å at 120° (1.57 nm²) that is 30 Å high. Those atoms and that height are the full layer's.", "dft": "Plane-wave PAW DFT, with a cutoff of 540 eV (around which the plane waves fade out), a 2×2 mesh of k-points shifted from Γ by 0.5 and 0.5 of a step, Gaussian smearing of 0.2 eV and a dipole correction. Each gas is one molecule in a box, at the same cutoff. Structures were converged on r²SCAN+rVV10's own forces, to 0.05 eV/Å, or at worst 0.1, unless a doubt says otherwise, by our optimiser, in which a learned potential only chooses the next point. Each energy is then a single point with a search for lower electronic states, magnetic ones included. The values in optB88-vdW and rev-vdW-DF2 are such single points on r²SCAN+rVV10's structures, and not those methods' own minima or saddles.", "search": "The structures were proposed by the potential PET-MAD (PET-MAD-S 1.6, learned from r²SCAN without spin), with D3(BJ) added. For binding, the whole precursor was dropped on the layer from up to 32 starts, and the lowest were briefly annealed with the layer. A reaction's own start counts as bound too, unless the potential's way in to it has a hump that would hinder it. A lower start behind such a hump is noted, or listed as a reaction if it binds by over 1.8 eV. Each search's energies count from the lowest, in DFT, of a few forms of the layer alone, among them any lower one that it had itself made. These reactions were searched, unless a note says otherwise: up to three sorts with the face itself, at the roomiest places that the layer leaves, and the likeliest of a few sorts of attack on the inhibitor. For each, the precursor was lowered into the layer from up to 32 starts, held with its bonds half made, and annealed. The lowest structures were climbed to saddles, or scanned along those bonds. Where the top was low, the precursor was also drawn back out by stages, to look for a higher point on its way in. DFT then converged the best path's top and its products, but didn't follow the path between them. A saddle has a negative curvature in DFT along the reacting bonds, and may have soft unstable motions besides. Where none was reached, the top is a structure that springs held, without the springs' energy, which can lie above or below the true saddle. Where the way in has a top too, the values are for the one whose free energy at 500 K is estimated to be higher, and each rate takes whichever is higher by its own method and temperature. A second learned potential also annealed some of the best structures, and its structure is used where DFT found that clearly lower. A lower pose or path, or another reaction altogether, may exist.", "warnings": "The optimiser's points go through the program's interface for dynamics, which can warn of a trajectory's energy whenever the search jumps to an unrelated structure. A real change of electronic state at a given structure shows against its single point, and is then listed as a doubt.", "states": "All of these are r²SCAN+rVV10's, unless a key names another method. An atom's number is its place in the cell, and a bonded neighbour is any atom within about 1.3 times the sum of the covalent radii, which at a saddle can be a mere contact. Energies count from the surface before the step, with any arriving gas far away. Atoms' moments are Hirshfeld's. The dipole is the whole cell's, and is positive where its positive end is on top. The room above a site is the mean distance to the inhibitors' nearest heavy atom from points 1.5, 3 and 4.5 Å above it, each counted up to 6 Å. Positions are those of the precursor and the atoms that hold it, with the vacuum along +z.", "rates": "Rates are by transition-state theory, from each named method's energies on r²SCAN+rVV10's structures, with a value for each temperature. The spread is the range of the methods' logarithms. rev-vdW-DF2 and optB88-vdW are close kin, so their agreement shows little. Gases are ideal, with their translation, rigid rotation, symmetry number and spin. Estimated vibrations come from a rule of ours, which turns a gas's rigid motions into soft vibrations and is fitted to calculated ones, so their prefactors are only typical ones. On 919 calculated states, most of them outside that fit, it misses the free energy's thermal part by 12% on average (about 13-fold in a rate at 280 °C), and by far more with bulky ligands, so it's shifted to match a like calculated state where there is one. For a bulky precursor that is bonded or reacting on an insulator's layer, that shift instead comes from fits of ours to how tightly its structure is held, made on about 4,000 calculated states. With each face left out in turn, they miss those states' thermal part by 5% on average (about threefold in a rate at 250 °C). They're less sure in the most crowded states, and at a top that is no saddle. On a conductor's layer the same fits are used, and are less sure, since they were made on insulators. They're corrected there by half of their mean miss on the clean face, for that precursor or else for others. Every site is taken to cover 0.2 nm², to match the calculated one, to ignore its neighbours and to trap each molecule that strikes it while it's empty. Desorption follows from that by detailed balance. “At once” marks a constant over kT/h, about 10¹³ s⁻¹, where this theory fails and no spread is given. A reaction's rate is how fast an unreacted site is converted for good, if that were its only reaction. A product can fall back until its by-product leaves, or until a further step uses it up, which is assumed to take a second. Only the time that a site spends unreacted is counted, so a rate can exceed that step's. An H atom that splits off an arriving molecule on a metal is assumed not to return. The rate includes the wait for a molecule, so it can't exceed the collisions, and methods that all reach that limit may still differ on the barrier. Tunnelling, other conformers and a weakly bound molecule's free gliding are left out, so the spread isn't the whole error. These are single steps on an ideal face, and not rates of growth."}, "known_errors": ["This method's transition states missed our check against measurements: r²SCAN+rVV10 put 18 of 19, mostly of small molecules on silicon and metals, lower against the gas than experiments do, and was off by 0.38 eV on average (76% of their mean size, or 3.7 decades in a rate at 250 °C), and rev-vdW-DF2 by 0.30 eV (59%). A second check judged r²SCAN+rVV10's mean errors by pass marks that we fixed beforehand. Its measurements are mostly of small molecules, and its desorptions mostly of weakly bound ones, near 200 K. The 55 free-energy barriers to desorption from metals were 22% off, mostly too high, which passes, but is no better than guessing one value for all (rev-vdW-DF2 was 30% off, mostly too low, and misses). Without Au and Ag r²SCAN+rVV10's error is 32%, which would miss. The 31 on bare oxides and graphite were 18% off, which passes (rev-vdW-DF2 was 29% off, and misses). The 20 prefactors of desorption were 1.5 decades off, mostly too high, which only just passes, but is no better than guessing one value for all. The 16 free-energy barriers to a first reaction on metals were 26% off, mostly too low, which misses (rev-vdW-DF2 was 26% off, mostly too low, and misses). The 14 free-energy barriers to a layer's decomposition on metals were 51% off, mostly too high, which misses, and is no better than guessing one value for all (rev-vdW-DF2 was 50% off, and misses). The worst was four times too high, in a perfect layer that left its fragments no free site, and 3 more layers gave no value. The 10 chances that a precursor reacts at a collision were 4.2 decades off, too high in 8, which misses, and is no better than guessing one value for all (rev-vdW-DF2 was 4.0 decades off, too high in 8, and misses). About half of those references are our estimates from the dose that saturates a face, whereas the calculation is for its best site. The 12 chances that H₂ or CH₄ reacts at a collision with a metal were 1.6 decades off, too high in 12, which passes (rev-vdW-DF2 was 1.0 decades off, too high in 10, and passes). The 43 full layers' densities were 27% off, which misses. On metals the outcome was right for 42 of 43 molecules that react on heating, and 18 of 27 that leave whole, which misses. Another 5 of its slowest cases hadn't ended. No rate was checked for a precursor of Mo, Ru or Hf, on a native oxide, or for any precursor on a layer.", "The layer is one packing in a small periodic cell, on an ideal slab, and a missing molecule repeats in every cell. A real layer has a range of gaps, and boundaries and dirt, and can spread aside to make room. A co-reactant can also change it, as by hydrolysing a silane's remaining ligands. So these numbers don't say whether a real film grows. No barrier in a layer has been checked against a measurement.", "Forty cases on layers were searched again, from another seed and with twice the effort. In r²SCAN+rVV10, 76 bound states moved by 0.06 eV on average (5% of the binding), and three were lower by 0.2 to 0.9 eV. 126 reactions' tops moved by 0.15 eV (13% of their mean distance from the gas's level): 12 were lower by 0.2 to 1.3 eV, and 14 higher by 0.2 to 1.0. So the fastest rate at 250 °C moved over a hundredfold on 17 of 75 faces. Both searches share their potentials and their rules for sites, and can miss the same path.", "Outside the rates, energies are electronic ones, extrapolated to no smearing, with no zero-point, thermal or entropy terms and no spin–orbit coupling. They hold for this slab and coverage, and the slab's size wasn't varied for this case.", "These are calculated steps on ideal slabs, and no forecast of whether or where a film grows, even where the methods agree. A rule that we built on such steps called 22 of 50 published cases of selective deposition rightly (44%), where always saying “no selectivity” gets 25."], "on_the_full_layer": {"the_layer_alone": {"room_above_the_roomiest_site_Å": 3.2, "work_function_eV": 3.63, "dipole_e_Å": 1.27}, "binding": {"value": {"quantity": "adsorption energy of the whole precursor, which is negative where it binds", "eV": {"r²SCAN+rVV10": -0.67, "optB88-vdW": -0.75, "rev-vdW-DF2": -0.55}, "agreement": "The slab's 3 methods with dispersion agree on the sign, and span 0.20 eV, or 30% of r²SCAN+rVV10's value."}, "held_by": "no bond or hydrogen bond, going by distances", "shortest_distances_Å": {"its O to an inhibitor's H": 2.49}, "height_of_its_Ru_above_the_undisturbed_layer's_highest_heavy_atom_Å": 1.9, "bader_charge_of_the_bound_molecule_e": -0.02}, "reactions": [{"sort": "scission of its Ru–CO bond", "equation": "Ru(tmm)(CO)₃ → Ru(tmm)(CO)₂* + CO*"}, {"sort": "scission of one of its C–H bonds", "equation": "Ru(tmm)(CO)₃ → C₇H₅O₃Ru* + H*, by C–H scission"}, {"sort": "an attack at a lone pair of the inhibitor's O", "equation": "[C₆H₆O₃P]* + Ru(tmm)(CO)₃ → [C₆H₆O₃P]Ru(tmm)(CO)₂* + CO", "outcome": "DFT converged a saddle, which in the learned potential leads from the whole precursor to the products. On the way in between the inhibitors, the potential found no hump that lay above both its own top of the reaction and a level 1.1 eV under the gas.", "values": [{"quantity": "energy of the saddle, from the layer and the gas apart", "eV": {"r²SCAN+rVV10": 1.02, "optB88-vdW": 0.88, "rev-vdW-DF2": 1.1}, "agreement": "The slab's 3 methods with dispersion agree on the sign, and span 0.22 eV, or 22% of r²SCAN+rVV10's value."}, {"quantity": "barrier, from the bound precursor to the saddle", "eV": {"r²SCAN+rVV10": 1.69, "optB88-vdW": 1.63, "rev-vdW-DF2": 1.64}, "agreement": "The slab's 3 methods with dispersion span 0.06 eV, or 4% of r²SCAN+rVV10's value."}, {"quantity": "reaction energy with all the products on the surface, from the layer and the gas apart", "eV": {"r²SCAN+rVV10": 0.6, "optB88-vdW": 0.46, "rev-vdW-DF2": 0.7}, "agreement": "The slab's 3 methods with dispersion agree on the sign, and span 0.24 eV, or 40% of r²SCAN+rVV10's value."}, {"quantity": "reaction energy with its last product in the gas, from the layer and the gas apart", "eV": {"r²SCAN+rVV10": 0.96, "optB88-vdW": 0.88, "rev-vdW-DF2": 1.07}, "agreement": "The slab's 3 methods with dispersion agree on the sign, and span 0.19 eV, or 20% of r²SCAN+rVV10's value."}], "states": [{"state": "the reaction's top", "energy_eV": 1.02, "lengths_Å": {"Ru149–O120": 2.62, "Ru149–C160": 2.66}, "height_of_its_Ru_above_the_undisturbed_layer's_highest_heavy_atom_Å": 2.1, "bonded_neighbours_Å": {"O120": "H127 0.97, P118 1.62", "Ru149": "C164 1.86, C162 1.89, C151 2.08, C153 2.14, C152 2.28, C150 2.28", "C160": "O161 1.13"}, "bader_charges_e": {"O120": -1.41, "Ru149": 0.89, "C160": 1.09}, "work_function_eV": 3.79, "dipole_e_Å": 1.14}, {"state": "the products on the surface", "energy_eV": 0.6, "lengths_Å": {"Ru149–O120": 2.25, "Ru149–C160": 4.36}, "height_of_its_Ru_above_the_undisturbed_layer's_highest_heavy_atom_Å": 1.7, "bonded_neighbours_Å": {"O120": "H127 0.97, P118 1.63, Ru149 2.25", "Ru149": "C164 1.85, C162 1.89, C151 2.07, C153 2.15, C150 2.26, C152 2.26, O120 2.25", "C160": "O161 1.12"}, "bader_charges_e": {"O120": -1.4, "Ru149": 0.93, "C160": 1.19}, "work_function_eV": 4.0, "dipole_e_Å": 0.95}, {"state": "the surface without what leaves", "energy_eV": 0.96, "lengths_Å": {"Ru149–O120": 2.26}, "height_of_its_Ru_above_the_undisturbed_layer's_highest_heavy_atom_Å": 1.7, "bonded_neighbours_Å": {"O120": "H127 0.97, P118 1.66, Ru149 2.26", "Ru149": "C164 1.85, C162 1.89, C151 2.07, C153 2.15, C152 2.25, C150 2.25, O120 2.26"}, "bader_charges_e": {"O120": -1.36, "Ru149": 0.93}, "work_function_eV": 3.76, "dipole_e_Å": 1.16}], "positions_Å": {"the reaction's top": "P118 8.21 4.62 14.89; O120 8.30 4.61 16.51; H127 7.69 3.99 16.94; Ru149 8.56 6.10 18.65; C150 6.53 6.73 19.48; C151 7.33 7.75 18.91; C152 7.50 7.74 17.50; C153 8.56 8.00 19.63; H154 6.46 6.65 20.56; H155 5.68 6.37 18.92; H156 8.17 8.45 17.03; H157 6.69 7.35 16.89; H158 9.27 8.70 19.21; H159 8.54 7.94 20.71; C160 7.02 3.95 18.89; O161 6.53 3.49 19.81; C162 9.23 5.17 20.16; O163 9.65 4.76 21.14; C164 10.25 6.29 17.88; O165 11.32 6.55 17.51"}}], "rates": {"celsius": [150, 250, 350], "gas_pressure_Pa": 10, "log10_collisions_with_a_site_per_second": [4.2, 4.2, 4.1], "the_whole_molecule": {"vibrations": "estimated", "entropy_of_adsorption_J_per_mol_K_at_250_C_and_1_bar": -184, "desorption": {"log10_prefactor_per_second_at_250_C": 17.6, "arrhenius_activation_energy_eV_at_250_C": {"r²SCAN+rVV10": 0.56, "optB88-vdW": 0.64}, "log10_rate_constant_per_second": {"r²SCAN+rVV10": [10.9, 12.2, 13.0], "rev-vdW-DF2": [12.4, "at once", "at once"], "optB88-vdW": [9.9, 11.4, 12.4], "spread": [2.5, null, null]}}, "log10_share_of_sites_taken_if_it_did_not_react": {"r²SCAN+rVV10": [-6.7, -8.0, -8.9], "rev-vdW-DF2": [-8.2, -9.2, -9.9], "optB88-vdW": [-5.7, -7.2, -8.2], "spread": [2.5, 2.0, 1.7]}}, "reactions": [{"equation": "Ru(tmm)(CO)₃ → Ru(tmm)(CO)₂* + CO*"}, {"equation": "Ru(tmm)(CO)₃ → C₇H₅O₃Ru* + H*, by C–H scission"}, {"equation": "[C₆H₆O₃P]* + Ru(tmm)(CO)₃ → [C₆H₆O₃P]Ru(tmm)(CO)₂* + CO, where the inhibitor's group is in square brackets", "vibrations": "estimated", "over_its_transition_state_from_the_bound_molecule": {"log10_prefactor_per_second_at_250_C": 12.8, "arrhenius_activation_energy_eV_at_250_C": {"r²SCAN+rVV10": 1.58, "rev-vdW-DF2": 1.53, "optB88-vdW": 1.52}, "log10_rate_constant_per_second": {"r²SCAN+rVV10": [-6.0, -2.4, 0.0], "rev-vdW-DF2": [-5.4, -2.0, 0.4], "optB88-vdW": [-5.3, -1.9, 0.5], "spread": [0.7, 0.5, 0.5]}}, "log10_reverse_rate_constant_per_second": {"r²SCAN+rVV10": [7.4, 8.3, 8.9], "rev-vdW-DF2": [7.7, 8.5, 9.1], "optB88-vdW": [7.4, 8.3, 8.9], "spread": [0.3, 0.2, 0.2]}, "desorption_of_its_by_product": {"log10_prefactor_per_second_at_250_C": 15.1, "arrhenius_activation_energy_eV_at_250_C": {"r²SCAN+rVV10": 0.27, "rev-vdW-DF2": 0.27, "optB88-vdW": 0.33}, "log10_rate_constant_per_second": {"r²SCAN+rVV10": [11.8, 12.5, 12.9], "rev-vdW-DF2": [11.8, 12.5, 12.9], "optB88-vdW": [11.2, 12.0, 12.5], "spread": [0.6, 0.5, 0.4]}}, "log10_chance_that_a_colliding_molecule_reacts_before_it_leaves": {"r²SCAN+rVV10": [-16.9, -14.6, -13.0], "rev-vdW-DF2": [-17.8, -15.4, -13.6], "optB88-vdW": [-15.2, -13.3, -11.9], "spread": [2.6, 2.1, 1.7]}, "log10_rate_per_site_per_second_if_it_were_the_only_reaction": {"r²SCAN+rVV10": [-12.7, -10.4, -8.9], "rev-vdW-DF2": [-13.6, -11.2, -9.5], "optB88-vdW": [-11.0, -9.1, -7.7], "spread": [2.6, 2.1, 1.8]}}]}}, "on_the_layer_with_one_molecule_missing": {"the_layer_alone": {"room_above_the_roomiest_site_Å": 4.9, "work_function_eV": 3.94, "dipole_e_Å": 1.03}, "binding": {"value": {"quantity": "adsorption energy of the whole precursor, which is negative where it binds", "eV": {"r²SCAN+rVV10": -3.95, "optB88-vdW": -3.21, "rev-vdW-DF2": -3.36}, "agreement": "The slab's 3 methods with dispersion agree on the sign, and span 0.74 eV, or 19% of r²SCAN+rVV10's value."}, "held_by": "bonding of its C to the face's Ru, bonding of its Ru to the face's Ru, bonding of its O to the face's Ru and hydrogen bonding of its O to an inhibitor's H", "shortest_distances_Å": {"its C to the face's Ru": 1.96}, "height_of_its_Ru_above_the_undisturbed_layer's_highest_heavy_atom_Å": -1.9, "bader_charge_of_the_bound_molecule_e": -1.29}, "reactions": [{"sort": "scission of its Ru–CO bond", "equation": "Ru(tmm)(CO)₃ → Ru(tmm)(CO)₂* + CO*", "outcome": "DFT relaxed its product. The learned potential's path was highest only beyond that.", "values": [{"quantity": "reaction energy with all the products on the surface, from the layer and the gas apart", "eV": {"r²SCAN+rVV10": -4.05, "optB88-vdW": -3.28, "rev-vdW-DF2": -3.41}, "agreement": "The slab's 3 methods with dispersion agree on the sign, and span 0.77 eV, or 19% of r²SCAN+rVV10's value."}], "states": [{"state": "the products on the surface", "energy_eV": -4.05, "lengths_Å": {"Ru133–C148": 2.5, "Ru133–Ru83": 2.9, "C148–Ru83": 1.86}, "height_of_its_Ru_above_the_undisturbed_layer's_highest_heavy_atom_Å": -1.9, "bonded_neighbours_Å": {"Ru83": "C148 1.86, 10 Ru at 2.64 to 2.90", "Ru133": "C144 1.87, C146 1.99, C134 2.18, C135 2.18, C136 2.26, C148 2.50, Ru88 2.61, Ru87 2.71, Ru83 2.90", "C148": "O149 1.18, Ru83 1.86, Ru133 2.50"}, "bader_charges_e": {"Ru83": 0.12, "Ru133": 0.67, "C148": 0.75}, "work_function_eV": 4.08, "dipole_e_Å": 0.89}], "positions_Å": {"the products on the surface": "Ru83 5.35 3.16 12.58; Ru86 9.42 5.42 12.30; Ru87 6.79 5.45 12.41; Ru88 4.06 5.45 12.32; Ru91 8.07 7.78 12.30; Ru93 2.71 7.80 12.29; Ru133 5.25 5.22 14.63; C134 6.26 6.83 15.68; C135 7.24 5.90 15.20; C136 7.12 4.60 15.74; C137 8.10 6.24 14.04; H138 6.21 7.81 15.21; H139 6.00 6.81 16.73; H140 7.71 3.80 15.29; H141 6.86 4.48 16.78; H142 9.12 5.78 14.24; H143 8.30 7.36 14.16; C144 4.09 4.90 16.07; O145 3.29 4.73 16.88; C146 3.87 6.53 14.03; O147 3.18 7.43 14.46; C148 4.84 2.77 14.33; O149 4.46 2.24 15.31"}, "notes_on_the_results": {"doubts": ["No top was located before its product, and none is given. A constrained structure beyond that product stands in for one in its rates, which would be about the same without it."]}}], "not_searched": ["No further reaction was searched, since in the learned potential the precursor reacts freely with the face itself."], "note_on_the_rates": "The bound precursor hardly leaves at these temperatures, so its metal is taken up however slowly it then reacts.", "rates": {"celsius": [150, 250, 350], "gas_pressure_Pa": 10, "log10_collisions_with_a_site_per_second": [4.2, 4.2, 4.1], "the_whole_molecule": {"vibrations": "estimated", "entropy_of_adsorption_J_per_mol_K_at_250_C_and_1_bar": -217, "desorption": {"log10_prefactor_per_second_at_250_C": 19.3, "arrhenius_activation_energy_eV_at_250_C": {"r²SCAN+rVV10": 3.92, "rev-vdW-DF2": 3.33, "optB88-vdW": 3.19}, "log10_rate_constant_per_second": {"r²SCAN+rVV10": [-27.4, -18.5, -12.4], "rev-vdW-DF2": [-20.4, -12.8, -7.7], "optB88-vdW": [-18.7, -11.5, -6.5], "spread": [8.7, 7.0, 5.9]}}, "log10_share_of_sites_taken_if_it_did_not_react": {"r²SCAN+rVV10": [0.0, 0.0, 0.0], "rev-vdW-DF2": [0.0, 0.0, 0.0], "optB88-vdW": [0.0, 0.0, 0.0], "spread": [0.0, 0.0, 0.0]}}, "reactions": [{"equation": "Ru(tmm)(CO)₃ → Ru(tmm)(CO)₂* + CO*", "note": "A constrained structure stands in for its transition state, so its rate is rough. By r²SCAN+rVV10 at 150 °C its product mostly falls back, so its rate rests on the assumed further step, and would be higher if that is quicker, as when its parts move apart on the metal or one of them desorbs.", "vibrations": "estimated", "log10_rate_of_first_reaching_its_product_per_site_per_second": {"r²SCAN+rVV10": [4.2, 4.2, 4.1], "rev-vdW-DF2": [4.2, 4.2, 4.1], "optB88-vdW": [4.2, 4.2, 4.1], "spread": [0.0, 0.0, 0.0]}, "log10_rate_per_site_per_second": {"r²SCAN+rVV10": [1.5, 1.2, 1.0], "rev-vdW-DF2": [0.8, 0.7, 0.6], "optB88-vdW": [1.0, 0.9, 0.7], "spread": [0.7, 0.5, 0.4]}}]}}, "run_times": ["annealing of the layer with the learned potential PET-MAD and D3(BJ), 2 runs (132 to 148 atoms): 329 to 430 s each on 16 vCPUs (AMD EPYC, Intel Xeon).", "search for the precursor's poses on the layer with the learned potential PET-MAD and D3(BJ), 2 runs (149 to 165 atoms): 1,011 to 1,097 s each on 16 vCPUs (AMD EPYC).", "search for the precursor's reaction in the layer with the learned potential PET-MAD and D3(BJ), 4 runs (149 to 165 atoms): 2,623 to 4,545 s each on 16 vCPUs (AMD EPYC).", "r²SCAN+rVV10 relaxation of a molecule in the DFT code, with the learned potential PET-MAD choosing the steps, 2 runs (2 to 17 atoms): 14 to 42 s each on 8 vCPUs (AMD EPYC).", "r²SCAN+rVV10 single point of a molecule in the DFT code, with a search for lower electronic states, 2 runs (2 to 17 atoms): 18 to 45 s each on 8 vCPUs (AMD EPYC).", "r²SCAN+rVV10 relaxation, with the learned potential PET-MAD choosing the steps, 14 runs (132 to 165 atoms): 158 to 1,648 s each on 16 vCPUs (AMD EPYC, Intel Xeon).", "anneals by molecular dynamics, and relaxations with a learned potential, and not DFT, 8 runs (149 to 165 atoms): 143 to 250 s each on one shared H100.", "r²SCAN+rVV10 single point, with a search for lower electronic states, 15 runs (132 to 165 atoms): 1,908 to 10,543 s each on 16 vCPUs (AMD EPYC, Intel Xeon).", "r²SCAN+rVV10 search for a saddle in the DFT code, with the learned potential PET-MAD choosing the steps, 6 runs (165 atoms): 934 to 3,161 s each on 16 vCPUs (AMD EPYC, Intel Xeon).", "r²SCAN+rVV10 held relaxation, with the learned potential PET-MAD choosing the steps, 3 runs (149 to 165 atoms): 250 to 2,109 s each on 16 vCPUs (AMD EPYC, Intel Xeon).", "r²SCAN+rVV10 held relaxation, with the learned potential PET-MAD choosing the steps, 2 runs (165 atoms): 2,346 to 4,703 s each on 32 vCPUs (Intel Xeon).", "r²SCAN+rVV10 single point, with a search for lower electronic states (165 atoms): 2,421 s on 32 vCPUs (Intel Xeon).", "rev-vdW-DF2 single point, with a search for lower electronic states, 13 runs (132 to 165 atoms): 643 to 3,745 s each on 16 vCPUs (AMD EPYC, Intel Xeon).", "optB88-vdW single point, with a search for lower electronic states, 13 runs (132 to 165 atoms): 650 to 2,950 s each on 16 vCPUs (AMD EPYC, Intel Xeon).", "rev-vdW-DF2 single point of a molecule in the DFT code, with a search for lower electronic states, 2 runs (2 to 17 atoms): 12 to 36 s each on 8 vCPUs (AMD EPYC).", "optB88-vdW single point of a molecule in the DFT code, with a search for lower electronic states, 2 runs (2 to 17 atoms): 10 to 38 s each on 8 vCPUs (AMD EPYC).", "rev-vdW-DF2 single point, with a search for lower electronic states, 2 runs (165 atoms): 381 to 1,103 s each on 32 vCPUs (AMD EPYC, Intel Xeon).", "optB88-vdW single point, with a search for lower electronic states, 2 runs (165 atoms): 364 to 530 s each on 32 vCPUs (AMD EPYC)."]}